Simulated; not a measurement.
{"formula": "Nb2WSe2S4", "space_group": "Cm", "property": "orbital make-up of the electronic states", "method": {"name": "r²SCAN+rVV10, with Löwdin's projections of the states", "program": "our DFT code", "known_error": "In our tests on 61 crystals, our DFT code and VASP agreed within 0.05 eV on a centre and 1 point on a share nine times in ten, but another choice of orbitals often changes a share by 10 to 60% of itself, and typically moves a centre by 0.1 eV, or by 0.3 for an early metal's d and 0.7 for a metal's p."}, "notes": ["Our DFT code projects the states on free atoms' orbitals, made orthogonal by Löwdin's method, and our own script averages over energy, so counts and shares are approximate.", "A shell's centre is the mean energy of the middle 80% of its filled states, over all its element's atoms, and its marks are the means around their 10% and 90% points. Its count includes its share of the bonds, so a formally empty shell has one too.", "Energies are from the Fermi level, and states are counted down to −17 eV. A shell may have gaps between its marks, so its centre is a mean and needn't be a level. Weight in a distant band can pull a mark far out, and the centre too.", "Densities of states are of both spins, and are converged to about 5%, except beside narrow peaks and in dips. Those at the Fermi level are averaged over about 0.1 eV, so beside a steep edge they take in its tail.", "The rest of the states lies in shells that aren't named, such as most elements' outer s, or in no orbital, as between the atoms. Most metals' empty p shells aren't projected on, so their neighbours' counts and shares take in part of that weight.", "These states are calculated without spin–orbit coupling, which would split Se 4p and W 5d."], "caution": "The crystal's structure or ground state is in some doubt; see the notes after the results.", "values": {"filled_shells": {"Nb 4d": {"electrons_per_atom": 4.0, "centre_eV": null, "lower_mark_eV": null, "upper_mark_eV": -0.5}, "W 5d": {"electrons_per_atom": 5.0, "centre_eV": -2.86, "lower_mark_eV": null, "upper_mark_eV": -0.6}, "Se 4p": {"electrons_per_atom": 4.2, "centre_eV": -3.4, "lower_mark_eV": -5.8, "upper_mark_eV": -1.2}, "S 3p": {"electrons_per_atom": 4.4, "centre_eV": -3.16, "lower_mark_eV": -5.2, "upper_mark_eV": -1.4}}, "states_at_the_fermi_level_per_eV_per_atom": 0.25, "mean_states_per_eV_per_atom_in_ranges_from_the_fermi_level": {"−1.5 to 0 eV": 0.48, "−0.3 to 0 eV": 0.19, "0 to 0.3 eV": 0.45, "0 to 1.5 eV": 0.15}, "shares_at_the_fermi_level_percent": {"Nb 4d": 63, "S 3p": 16, "W 5d": 12, "Se 4p": 4, "the rest": 5}, "states_at_the_fermi_level_per_eV_per_atom_of_its_element": {"Nb 4d": 0.72, "W 5d": 0.26, "Se 4p": 0.044, "S 3p": 0.092}}, "structure": {"cell": {"a": 5.767, "b": 3.326, "c": 18.874, "beta": 95.89}, "sites": [["Nb", "2a", 0, 0, 0], ["Nb", "2a", 0.4365, 0, 0.3289], ["W", "2a", 0.2175, 0, 0.6629], ["Se", "2a", 0.8547, 0, 0.5748], ["Se", "2a", 0.9138, 0, 0.7509], ["S", "2a", 0.0767, 0, 0.2457], ["S", "2a", 0.1324, 0, 0.4122], ["S", "2a", 0.3041, 0, 0.9166], ["S", "2a", 0.3598, 0, 0.0831]], "relaxed_in": "r²SCAN+rVV10", "starting_structure": "a calculated one from the Alexandria database"}, "ground_state": {"method": "r²SCAN+rVV10", "program": "our DFT code", "energy_above_hull_meV_per_atom": 34, "magnetic_order": "antiferromagnetic"}, "notes_on_the_results": {"notes": ["Part of Nb 4d lies far down, among the s bands, which pull its lower mark down to −9.3 eV, and can pull its centre too, which comes out at −3.31 eV, so neither is given as a value.", "Part of W 5d lies far down, among the s bands, which pull its lower mark down to −7.8 eV, so that isn't given as a value.", "Within 1.5 eV of the Fermi level the density of states, per eV and atom and averaged over about 0.1 eV, is highest (0.90) at the lower end of that range. Unaveraged, it is under 0.002, as in a gap or a very light band, from about +1.31 to +1.61 eV.", "The remaining notes are on the crystal's structure and ground state.", "The crystal's structure is within 0.1 Å of space group R3m.", "The crystal's relaxation began in space group P3m1 with 9 atoms in the primitive cell, and didn't keep that symmetry.", "DFT often gives a metal weak moments that the real one lacks, so this one's may not be real.", "The pattern of the opposed spins is in doubt, since the order that was lowest in rougher runs seems to lack a change of structure by which the ground state gained."]}, "run_times": {"this_property": ["Our DFT code, r²SCAN+rVV10 single point with density of states (36 atoms, 484 k-points, 2,400-point k-mesh for the density of states, spin-polarised): 27 min on 32 vCPUs (Intel Xeon)."]}}